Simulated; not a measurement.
{"formula": "Ca2GaAl", "space_group": "Cmcm", "property": "plasma frequency and Fermi velocity", "method": {"name": "r²SCAN", "program": "The DFT code and BoltzTraP2 26.3.1", "known_error": "In our tests on 28 metals, its plasma frequencies missed the measured ones by 13% in the median and were mostly too high, most of all in the magnets Fe and FeSn, at 1.7 and 2.6 times the measured."}, "notes": ["BoltzTraP2 interpolated the bands from 1215 irreducible k-points. The sums over the Fermi surface are at 300 K, without spin–orbit coupling. The plasma frequency is Drude's, unscreened. All electrons are taken to have one mean free path λ, which isn't calculated. Correlations that make electrons heavier are left out."], "values": {"plasma_frequency_eV": 3.96, "rms_fermi_velocity_1e5_m_per_s": 5.33, "resistivity_times_mean_free_path_1e-16_ohm_m2": 17.8, "lowest_plasma_frequency_eV": 3.09, "highest_plasma_frequency_eV": 4.4, "resistivity_times_mean_free_path_along_best_axis_1e-16_ohm_m2": 14.4, "resistivity_times_mean_free_path_along_worst_axis_1e-16_ohm_m2": 26.4}, "structure": {"cell": {"a": 9.277, "b": 7.647, "c": 5.544}, "sites": [["Ca", "8g", 0.1806, 0.3502, 0.25], ["Ga", "4c", 0, 0.6994, 0.25], ["Al", "4a", 0, 0, 0]], "relaxed_in": "r²SCAN", "starting_structure": "a calculated one from the Alexandria database"}, "ground_state": {"method": "r²SCAN", "program": "dft", "energy_above_hull_meV_per_atom": 19, "magnetic_order": "none"}, "notes_on_the_results": {"notes": ["The plasma frequency is 4.40 eV along b, 4.26 along c and 3.09 along a, with a root mean square of 3.96. On their own k-mesh, these sums have 0.52 states per eV and atom at the Fermi level.", "The resistivity times λ is 14.4 × 10⁻¹⁶ Ω m² along b, 16.3 along c and 26.4 along a, with a harmonic mean of 17.8."]}, "run_times": {"this_property": ["r²SCAN single point with band energies (8 atoms, 240 k-points, bands at 75 k-points): 18 s on 4 vCPUs (AMD EPYC).", "r²SCAN single point with band energies, 6 runs (8 atoms, 240 k-points): from 10 s (bands at 200 k-points) to 20 s (bands at 1,215 k-points) on 16 vCPUs (AMD EPYC), summing to 83 s.", "BoltzTraP2, band interpolation and Boltzmann transport, 4 runs (8 atoms, 5 bands): from 4 s (468 irreducible k-points) to 8 s (1,215 irreducible k-points) on 4 vCPUs (AMD EPYC), summing to 22 s.", "Together these used 25 vCPU-minutes."]}}